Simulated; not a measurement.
{"formula": "Mo2CrB2", "space_group": "P4/mbm", "property": "surface energy and work function", "of": {"face": "(1 0 0)", "terminations": ["Cr, with B at 0.66 Å beneath it as cut", "B, with Mo at 0.37 Å beneath it as cut"]}, "method": {"name": "r²SCAN on a slab", "program": "dft", "known_error": "In our r²SCAN tests on four faces of Fe and Ni, work functions were 0.25 to 1.0 eV too low, and Fe's mean surface energy matched measurement; other magnets' are untested."}, "notes": ["The slab was started in the crystal's magnetic order, and no other was tried at the face.", "The surface stress is rough: in our test on one face of a metal, it went from 0.8 to 1.9 N/m with the mesh and the thickness.", "The moments are sizes, for each element's outermost atoms, however deep those lie. Each is within a sphere whose radius is about 0.4 of its atom's shortest bond, so a change in that bond at the face changes the value by that alone.", "The slab's two sides differ, so its energy and stress are their means, and any pair of numbers is in the order of the terminations.", "The slab is bare and stoichiometric. A learned potential (PET-OMat) chose its cut and starting positions, from which r²SCAN relaxed it, with its middle held. A reconstruction may have been missed, and no other thickness was tried.", "The remaining notes are on the crystal's structure and ground state.", "r²SCAN can give a metal moments that are too large, or that the real one lacks, and can choose the wrong order."], "caution": "Some of these results are doubtful; see the notes after them.", "structure": {"cell": {"a": 5.829, "c": 3.107}, "sites": [["Mo", "4g", 0.1775, 0.6775, 0], ["Cr", "2b", 0, 0, 0.5], ["B", "4h", 0.3866, 0.8866, 0.5]], "relaxed_in": "r²SCAN", "starting_structure": "a calculated one from the Materials Project", "slab": {"atoms": 20, "thickness_A": 11.6, "surface_cell": {"a": 3.11, "b": 5.83, "gamma": 90.0}}}, "values": {"mean_surface_energy_J_per_m2": 3.27, "work_function_eV": [4.1, 4.42], "mean_tensile_surface_stress_averaged_over_directions_N_per_m": 3.1, "outer_atoms_move_out_from_slab_middle_A": [{"Cr": 0.13}, {"B": -0.2}], "moment_within_spheres_of_topmost_atoms_μB": [{"Cr": 3.33}, {"Cr": 0.73}], "their_moment_within_spheres_in_the_crystal_μB": [{"Cr": 1.1}, {"Cr": 1.1}]}, "ground_state": {"method": "r²SCAN", "program": "dft", "energy_above_hull_meV_per_atom": 0, "magnetic_order": "antiferromagnetic"}, "notes_on_the_results": {"notes": ["Those differ slightly, which adds to the error of any difference between the runs, and can by itself fail a check.", "The cut breaks 22.1 Mo–B (2.33 Å), 22.1 Mo–Cr (2.65 Å), 16.5 Mo–Mo (2.93 to 3.03 Å), 11.0 Cr–B (2.34 to 2.36 Å) and 5.5 B–B (1.87 Å) bonds per nm², for the two new faces together.", "Another cut of this face gives 3.23 J/m²."]}, "run_times": {"this_property": ["The learned potential PET-OMat, first guess at the structure, which DFT may not use (20 atoms): 11 s on 4 vCPUs (AMD EPYC).", "The learned potential PET-OMat, screening and relaxations of candidate slabs, 4 runs: from 33 s (at most 96 atoms, 1 face) to 1.9 min (at most 145 atoms, 6 faces) on 16 vCPUs, summing to 4.6 min.", "r²SCAN relaxation in a fixed cell, 4 runs (spin-polarised, cell with vacuum): from 1.8 min (20 atoms, 84 k-points, 5 steps) to 8.0 min (60 atoms, 36 k-points, 8 steps) on 16 vCPUs, summing to 24 min.", "r²SCAN single point, 9 runs (spin-polarised): from 55 s (20 atoms, 1,085 k-points) to 24 min (60 atoms, 72 k-points, cell with vacuum) on 16 vCPUs, summing to 47 min.", "r²SCAN relaxation in a fixed cell, with its SCF unconverged (40 atoms, 48 k-points, spin-polarised, cell with vacuum): 15 min on 16 vCPUs (AMD EPYC).", "r²SCAN relaxation in a fixed cell (40 atoms, 48 k-points, spin-polarised, cell with vacuum, 4 steps): 63 min on 32 vCPUs (Intel Xeon).", "Together these used 58 vCPU-hours.", "These runs were for 5 cuts of its faces together."]}}